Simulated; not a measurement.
{"material": "amorphous SiO₂/largely crystalline HfO₂ with an oxide layer of 75% Zr and 25% Gd", "family": "dipole layers between amorphous silica and largely crystalline hafnia", "design": {"dopant": "Gd", "codopant": "Zr", "share": 75}, "added_cations_1e14_per_cm2": {"Gd": 1.81, "Zr": 5.44}, "method": "Learned potentials made this structure. NEP89 quenched the two films, and PET-MAD relaxed them, and then, with every mass set to 25 u, melted the middle of the stack at 5000 K, held it at 3200 K for 4.5 ps, cooled it to 1400 K in 9 ps and then to 100 K, and relaxed it. r²SCAN in VASP at 420 eV (PAW, Γ point, dipole correction) then relaxed it for up to 12 steps, towards 0.12 eV/Å. Atoms tagged 0 stayed where the potentials put them, and those tagged 2 moved as one body. A threshold shift is the vacuum step of a blank, which is the same stack with a layer of HfO₂, less this stack's. The learned potential is poor for open 4f shells, so it melted Y in place of Gd, and only the DFT relaxation tells the two apart. There Gd is trivalent, with its 4f electrons held in the core, so their levels are left out of the gap. Our DFT code has no PAW file of Eu, Gd or Yb with 4f in the core, so VASP calculated these cells. The undoped ones are our DFT code's.", "check_against_measurements": "This method missed its check: for six elements, differences between mean shifts were 0.32 V off, where 0.25 was allowed and predicting no change gives 0.44. That supports a large change's direction, and not its size. The other quantities are unchecked. Measured with Gd alone, in other stacks: about −0.35 V from a cap of unknown dose, though +0.11 V without the gate's silicon overlayer (Caraveo-Frescas et al., Applied Physics Letters, 2012). No measured shift was compared for Zr.", "limits": "There is no silicon channel, gate metal or fixed charge, and the layer was put at the interface by hand. The potentials have no explicit long-range electrostatics. PET-MAD's energies favour large dipoles more than r²SCAN's do, so it probably exaggerates differences between layers. The slab's free faces can set its gap. The melt's height is fixed by an assumed volume for each oxide, which the added thickness mostly repeats.", "note": "This is one small glass. Its step scatters from glass to glass by 0.6 to 1.2 V, depending on the layer, so only the mean of many is a prediction. A state's shares are of its weight inside VASP's PAW spheres, and another division would give other shares.", "zero_of_the_shifts": "The blank only adds HfO₂ to HfO₂, which should shift nothing, yet its vacuum step lies 0.26 ± 0.05 V from that of the stack with no layer, for an unknown cause. So the zero of these shifts is unsure by about that much, and those from the blank were mostly more negative than the measured ones. This layer's mean shift is negative from the blank and positive from the stack with no layer, so the calculation doesn't show which way it moves a threshold.", "threshold_shift_of_all_cells_V": {"mean": -0.094, "standard_error": 0.072, "cells": 128, "mean_from_the_stack_with_no_layer": 0.171}, "r2SCAN": {"vacuum_step_hafnia_less_silica_eV": 0.024, "slab_gap_eV": 3.726, "highest_filled_state_shares": {"Si": 0.0, "O": 0.93, "Hf": 0.05, "Gd": 0.0, "Zr": 0.01}, "lowest_empty_state_shares": {"Si": 0.01, "O": 0.16, "Hf": 0.04, "Gd": 0.06, "Zr": 0.73}, "threshold_shift_V": -0.42, "largest_force_left_eV_per_angstrom": 0.106, "dopants": {"Gd": {"effective_coordination_number": 5.31, "oxygen_bond_angstrom": 2.285, "share_of_its_oxygens_on_Si": 0.27, "share_of_its_oxygens_on_Hf": 0.73}, "Zr": {"effective_coordination_number": 5.35, "oxygen_bond_angstrom": 2.088, "share_of_its_oxygens_on_Si": 0.41, "share_of_its_oxygens_on_Hf": 0.59}}, "Si_O_Si_bridges": 41, "oxygens_on_one_Si": 14, "O_O_bonds": 0}, "structure_from_the_learned_potentials": {"cell_angstrom": [10.5, 10.5, 30.0], "elements": "Si O O Si Si Si Si O O Si Si O Si O O O O O O Si O O Si O O O O Si O Si O Si O O O O O O Si O O O Si O Si O Si Si O Si O Si Si O O Si O O O O O O O Si O Si O O O O O O O O O O Hf O O O O O O Hf Hf O Hf Hf Hf Hf O Hf O O Hf Hf Hf O O O O O O Hf Hf O O O O O O O Hf O O Hf O O O O O Hf O Hf O O O O O O O Hf O Hf O Hf Hf O O O Hf O Hf Hf Gd O O O Zr Zr O O O Gd O O Zr O O O O Zr O Zr O O Zr", "tags": "11100111110010101000110110011010100010101011100001110010100110110111010111121121121111111211121121112122112111212211122121112212122112112111221111111111111111111111111", "positions_angstrom": [[10.424, 0.929, 12.695], [5.027, 4.861, 10.553], [3.379, 10.352, 14.792], [3.596, 3.694, 6.606], [5.059, 10.08, 8.426], [7.515, 2.188, 12.057], [5.432, 5.894, 14.612], [8.976, 1.587, 12.501], [0.242, 0.471, 14.229], [3.503, 10.09, 13.237], [6.963, 6.134, 8.194], [6.933, 4.547, 8.484], [10.27, 9.065, 10.645], [4.485, 0.013, 5.216], [5.626, 5.8, 18.358], [4.47, 0.942, 7.73], [3.372, 0.912, 12.328], [0.477, 1.61, 7.873], [4.698, 9.013, 7.279], [1.615, 8.083, 7.065], [4.496, 7.334, 11.086], [10.28, 5.802, 9.327], [4.222, 6.594, 6.559], [0.291, 4.772, 11.688], [7.776, 3.256, 10.846], [10.227, 4.294, 7.216], [6.672, 10.283, 8.593], [5.724, 10.09, 11.353], [6.956, 2.996, 13.324], [5.058, 1.201, 6.213], [6.466, 1.013, 11.641], [3.952, 9.093, 5.815], [9.974, 10.324, 9.679], [4.401, 7.62, 5.279], [2.312, 8.982, 5.856], [0.42, 6.954, 6.993], [4.611, 6.949, 15.606], [8.428, 6.353, 7.491], [4.357, 3.575, 9.769], [5.656, 6.439, 7.302], [1.186, 8.35, 10.504], [4.059, 3.789, 8.154], [2.658, 2.344, 12.223], [3.247, 2.994, 10.832], [7.102, 3.185, 9.37], [4.502, 2.638, 5.762], [7.608, 0.792, 7.694], [0.862, 3.185, 7.69], [8.03, 2.126, 8.565], [7.531, 7.669, 10.766], [5.114, 1.902, 15.578], [0.916, 4.978, 10.154], [9.959, 5.845, 7.732], [2.048, 3.235, 6.59], [9.136, 7.912, 10.755], [10.395, 0.1, 8.127], [6.941, 7.262, 9.329], [1.39, 3.783, 9.117], [3.802, 5.15, 5.958], [4.702, 9.976, 10.029], [2.928, 3.179, 13.59], [8.996, 0.065, 7.265], [4.832, 5.809, 13.105], [5.37, 6.064, 11.578], [0.916, 9.347, 7.866], [0.403, 5.454, 13.172], [5.625, 2.568, 9.627], [6.963, 9.084, 11.214], [6.688, 1.162, 6.378], [2.258, 5.786, 10.461], [2.917, 7.122, 7.474], [6.96, 6.444, 11.684], [4.062, 5.131, 20.167], [1.327, 1.08, 20.21], [1.36, 8.637, 15.573], [6.768, 0.235, 24.784], [6.783, 3.04, 15.267], [6.441, 9.484, 16.522], [8.698, 6.011, 23.144], [0.144, 6.057, 19.728], [2.307, 4.642, 16.553], [9.962, 3.971, 22.403], [3.792, 2.806, 17.922], [10.33, 0.045, 19.021], [2.512, 8.362, 19.401], [4.938, 9.567, 12.687], [2.023, 0.026, 16.241], [8.27, 3.238, 18.723], [0.196, 2.367, 21.365], [5.295, 5.811, 23.654], [8.882, 10.038, 20.42], [5.615, 2.381, 21.884], [7.855, 6.96, 16.957], [3.608, 9.402, 23.612], [6.924, 9.956, 20.024], [10.35, 5.911, 21.774], [7.634, 7.589, 22.438], [6.564, 3.13, 20.134], [9.113, 8.68, 15.023], [7.734, 0.432, 18.241], [6.68, 4.812, 24.628], [10.333, 0.582, 16.974], [0.4, 7.512, 22.908], [5.528, 9.854, 23.593], [5.255, 6.911, 20.187], [3.407, 7.561, 21.096], [7.442, 2.678, 22.694], [6.194, 6.07, 21.835], [1.846, 10.028, 18.265], [0.697, 8.872, 20.143], [2.019, 2.474, 22.529], [4.48, 8.204, 18.665], [2.772, 0.546, 22.356], [6.093, 7.882, 23.764], [8.269, 5.108, 19.116], [9.003, 6.997, 18.748], [6.139, 8.498, 21.24], [6.413, 0.267, 21.976], [4.654, 4.098, 22.63], [5.399, 0.623, 19.203], [3.541, 6.543, 24.156], [2.889, 4.085, 21.498], [6.566, 2.919, 17.544], [3.303, 1.02, 19.137], [8.576, 9.268, 23.055], [9.92, 0.803, 22.499], [10.179, 3.443, 17.743], [8.932, 2.398, 24.733], [6.991, 6.205, 14.637], [1.868, 5.637, 22.121], [4.488, 1.289, 23.18], [1.002, 4.884, 18.301], [1.388, 3.787, 20.088], [8.21, 0.927, 23.614], [9.404, 2.031, 19.862], [10.193, 9.253, 21.891], [8.334, 4.054, 23.829], [9.024, 7.441, 20.95], [4.002, 2.468, 20.543], [8.385, 4.125, 15.842], [2.491, 7.67, 22.912], [1.486, 9.601, 22.66], [5.834, 0.834, 17.211], [5.124, 3.888, 18.926], [2.392, 6.719, 16.011], [7.046, 8.02, 19.058], [2.325, 8.995, 12.906], [10.274, 6.127, 17.039], [5.954, 7.591, 17.25], [8.883, 6.03, 15.438], [9.839, 6.702, 13.562], [2.165, 6.836, 18.154], [3.834, 0.292, 17.263], [10.129, 2.556, 15.719], [9.524, 8.883, 18.001], [1.806, 1.987, 15.959], [3.406, 3.126, 15.605], [5.151, 4.443, 15.319], [1.758, 6.424, 13.307], [0.086, 4.466, 14.402], [10.281, 9.843, 12.124], [8.575, 9.965, 16.501], [7.966, 1.372, 15.695], [2.598, 7.389, 11.555], [3.413, 10.181, 20.652], [1.051, 1.914, 12.072], [0.237, 8.647, 13.935]]}, "structure_after_r2SCAN": {"cell_angstrom": [10.5, 10.5, 30.0], "elements": "Si O O Si Si Si Si O O Si Si O Si O O O O O O Si O O Si O O O O Si O Si O Si O O O O O O Si O O O Si O Si O Si Si O Si O Si Si O O Si O O O O O O O Si O Si O O O O O O O O O O Hf O O O O O O Hf Hf O Hf Hf Hf Hf O Hf O O Hf Hf Hf O O O O O O Hf Hf O O O O O O O Hf O O Hf O O O O O Hf O Hf O O O O O O O Hf O Hf O Hf Hf O O O Hf O Hf Hf Gd O O O Zr Zr O O O Gd O O Zr O O O O Zr O Zr O O Zr", "tags": "11100111110010101000110110011010100010101011100001110010100110110111010111121121121111111211121121112122112111212211122121112212122112112111221111111111111111111111111", "positions_angstrom": [[10.439, 0.935, 12.634], [5.056, 4.868, 10.511], [3.344, 10.48, 14.687], [3.596, 3.694, 6.606], [5.059, 10.08, 8.426], [7.536, 2.205, 12.026], [5.42, 5.91, 14.535], [8.995, 1.604, 12.465], [0.274, 0.48, 14.166], [3.519, 10.122, 13.16], [6.963, 6.134, 8.194], [6.933, 4.547, 8.484], [10.285, 9.056, 10.612], [4.485, 0.013, 5.216], [5.651, 5.808, 18.222], [4.47, 0.942, 7.73], [3.4, 0.904, 12.19], [0.477, 1.61, 7.873], [4.698, 9.013, 7.279], [1.615, 8.083, 7.065], [4.551, 7.36, 10.998], [10.292, 5.812, 9.319], [4.222, 6.594, 6.559], [0.337, 4.767, 11.649], [7.799, 3.28, 10.821], [10.227, 4.294, 7.216], [6.672, 10.283, 8.593], [5.754, 10.098, 11.339], [6.964, 3.028, 13.268], [5.058, 1.201, 6.213], [6.506, 1.019, 11.598], [3.952, 9.093, 5.815], [9.969, 10.327, 9.668], [4.401, 7.62, 5.279], [2.312, 8.982, 5.856], [0.42, 6.954, 6.993], [4.591, 6.962, 15.511], [8.428, 6.353, 7.491], [4.373, 3.581, 9.754], [5.656, 6.439, 7.302], [1.205, 8.354, 10.468], [4.059, 3.789, 8.154], [2.668, 2.331, 12.157], [3.248, 3.027, 10.794], [7.106, 3.188, 9.363], [4.502, 2.638, 5.762], [7.608, 0.792, 7.694], [0.862, 3.185, 7.69], [8.03, 2.126, 8.565], [7.549, 7.672, 10.747], [5.162, 1.91, 15.48], [0.944, 4.997, 10.128], [9.959, 5.845, 7.732], [2.048, 3.235, 6.59], [9.15, 7.91, 10.708], [10.395, 0.1, 8.127], [6.945, 7.273, 9.312], [1.39, 3.783, 9.117], [3.802, 5.15, 5.958], [4.714, 9.978, 10.027], [2.92, 3.136, 13.537], [8.996, 0.065, 7.265], [4.81, 5.835, 13.028], [5.393, 6.08, 11.521], [0.916, 9.347, 7.866], [0.457, 5.486, 13.112], [5.633, 2.562, 9.613], [6.99, 9.085, 11.206], [6.688, 1.162, 6.378], [2.288, 5.817, 10.4], [2.917, 7.122, 7.474], [6.986, 6.437, 11.651], [4.088, 5.12, 20.026], [1.357, 1.071, 20.095], [1.38, 8.671, 15.492], [6.777, 0.221, 24.619], [6.811, 3.07, 15.21], [6.447, 9.511, 16.403], [8.707, 5.997, 22.978], [0.14, 6.042, 19.603], [2.326, 4.598, 16.519], [9.971, 3.957, 22.237], [3.892, 2.78, 17.784], [10.356, 0.044, 18.904], [2.533, 8.382, 19.278], [4.977, 9.586, 12.684], [2.016, 0.043, 16.158], [8.281, 3.254, 18.643], [0.215, 2.352, 21.242], [5.305, 5.797, 23.488], [8.897, 10.03, 20.269], [5.621, 2.375, 21.746], [7.886, 6.992, 16.858], [3.617, 9.388, 23.446], [6.94, 9.956, 19.887], [10.355, 5.901, 21.638], [7.644, 7.575, 22.272], [6.585, 3.143, 20.01], [9.116, 8.683, 14.926], [7.725, 0.451, 18.118], [6.689, 4.798, 24.462], [10.34, 0.59, 16.884], [0.409, 7.498, 22.742], [5.537, 9.84, 23.428], [5.256, 6.912, 20.048], [3.422, 7.556, 20.945], [7.451, 2.664, 22.529], [6.192, 6.067, 21.67], [1.863, 10.038, 18.156], [0.714, 8.862, 20.003], [2.029, 2.46, 22.363], [4.479, 8.188, 18.515], [2.781, 0.532, 22.191], [6.103, 7.868, 23.598], [8.276, 5.129, 19.001], [9.018, 7.014, 18.637], [6.155, 8.492, 21.09], [6.422, 0.253, 21.811], [4.663, 4.084, 22.465], [5.411, 0.613, 19.079], [3.55, 6.528, 23.99], [2.907, 4.077, 21.349], [6.617, 2.941, 17.428], [3.33, 1.026, 19.014], [8.586, 9.254, 22.89], [9.93, 0.789, 22.334], [10.154, 3.482, 17.644], [8.942, 2.384, 24.568], [6.971, 6.258, 14.56], [1.878, 5.623, 21.956], [4.497, 1.274, 23.015], [1.001, 4.872, 18.208], [1.427, 3.766, 19.929], [8.219, 0.913, 23.449], [9.445, 2.023, 19.723], [10.204, 9.24, 21.746], [8.343, 4.04, 23.663], [9.034, 7.441, 20.801], [4.028, 2.466, 20.398], [8.396, 4.18, 15.701], [2.5, 7.656, 22.746], [1.496, 9.587, 22.494], [5.832, 0.842, 17.099], [5.168, 3.91, 18.796], [2.364, 6.687, 15.929], [7.049, 8.036, 18.921], [2.357, 9.011, 12.84], [10.298, 6.147, 16.915], [5.97, 7.605, 17.117], [8.893, 6.082, 15.338], [9.89, 6.735, 13.46], [2.158, 6.832, 18.079], [3.84, 0.286, 17.147], [10.149, 2.596, 15.618], [9.534, 8.9, 17.88], [1.816, 2.0, 15.948], [3.436, 3.089, 15.557], [5.157, 4.447, 15.221], [1.82, 6.43, 13.23], [0.15, 4.518, 14.348], [10.29, 9.852, 12.075], [8.573, 9.992, 16.399], [7.99, 1.411, 15.59], [2.655, 7.408, 11.504], [3.427, 10.168, 20.495], [1.066, 1.896, 11.991], [0.251, 8.675, 13.874]]}, "run_times": ["melt and quench of 2 cells with the learned potential PET-MAD, 64 runs (167 atoms): 2,199 to 8,080 s each on 4 vCPUs (AMD EPYC, Intel Xeon).", "r²SCAN relaxation in VASP, 128 runs (167 atoms): 835 to 5,429 s each on 16 vCPUs (AMD EPYC, Intel Xeon).", "HSE06 single point in VASP, 4 runs (167 atoms): 1,705 to 3,071 s each on 16 vCPUs (AMD EPYC, Intel Xeon)."]}